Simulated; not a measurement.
{"formula": "YPSe2S2", "space_group": "P-1", "property": "orbital make-up of the electronic states", "method": {"name": "r²SCAN+rVV10, with Löwdin's projections of the states", "program": "our DFT code", "known_error": "In our tests on 61 crystals, our DFT code and VASP agreed within 0.05 eV on a centre and 1 point on a share nine times in ten, but another choice of orbitals often changes a share by 10 to 60% of itself, and typically moves a centre by 0.1 eV, or by 0.3 for an early metal's d and 0.7 for a metal's p."}, "notes": ["Our DFT code projects the states on free atoms' orbitals, made orthogonal by Löwdin's method, and our own script averages over energy, so counts and shares are approximate.", "A shell's centre is the mean energy of the middle 80% of its filled states, over all its element's atoms, and its marks are the means around their 10% and 90% points. Its count includes its share of the bonds, so a formally empty shell has one too.", "Energies are from the valence-band top, and states are counted down to −17 eV. A shell may have gaps between its marks, so its centre is a mean and needn't be a level. Weight in a distant band can pull a mark far out, and the centre too.", "The shares of the highest filled and the lowest empty state are means over any states that are degenerate with them. Those within 0.3 eV can differ, since a flatter band nearby can outweigh that state.", "The rest of the states lies in shells that aren't named, such as most elements' outer s, or in no orbital, as between the atoms. Most metals' empty p shells aren't projected on, so their neighbours' counts and shares take in part of that weight.", "The d shell of Y is wide enough to take in part of the neighbours' states, so its weight in the filled states can be too high.", "These states are calculated without spin–orbit coupling, which would split Se 4p.", "The remaining notes are on the crystal's structure and ground state.", "The gap in r²SCAN+rVV10 is typically 20 to 30% too narrow, by our tests."], "caution": "The crystal's structure or ground state is in some doubt; see the notes after the results.", "values": {"filled_shells": {"Y 4d": {"electrons_per_atom": 1.7, "centre_eV": null, "lower_mark_eV": null, "upper_mark_eV": -0.8}, "P 3p": {"electrons_per_atom": 2.9, "centre_eV": null, "lower_mark_eV": null, "upper_mark_eV": -4.0}, "Se 4p": {"electrons_per_atom": 4.4, "centre_eV": -1.89, "lower_mark_eV": -5.3, "upper_mark_eV": -0.3}, "S 3p": {"electrons_per_atom": 4.6, "centre_eV": -2.67, "lower_mark_eV": -5.7, "upper_mark_eV": -0.9}}, "shares_within_0.3_eV_of_the_valence_band_top_percent": {"Se 4p": 75, "S 3p": 16, "Y 4d": 5, "P 3p": 1, "the rest": 3}, "shares_within_0.3_eV_of_the_conduction_band_bottom_percent": {"Y 4d": 39, "Se 4p": 18, "S 3p": 13, "P 3p": 1, "the rest": 28}, "shares_of_the_highest_filled_state_percent": {"Se 4p": 74, "S 3p": 17, "Y 4d": 6, "P 3p": 1, "the rest": 3}, "shares_of_the_lowest_empty_state_percent": {"Y 4d": 39, "Se 4p": 19, "S 3p": 12, "P 3p": 1, "the rest": 30}}, "structure": {"cell": {"a": 6.618, "b": 6.681, "c": 7.143, "alpha": 84.85, "beta": 87.4, "gamma": 80.59}, "sites": [["Y", "2i", 0.2093, 0.2022, 0.0671], ["P", "2i", 0.3084, 0.7645, 0.8028], ["Se", "2i", 0.0817, 0.0425, 0.7331], ["Se", "2i", 0.4243, 0.2683, 0.3844], ["S", "2i", 0.1301, 0.54, 0.7879], ["S", "2i", 0.3939, 0.7759, 0.0759]], "relaxed_in": "r²SCAN+rVV10", "starting_structure": "a calculated one from the Open Quantum Materials Database"}, "ground_state": {"method": "r²SCAN+rVV10", "program": "our DFT code", "energy_above_hull_meV_per_atom": 18, "magnetic_order": "none"}, "notes_on_the_results": {"notes": ["Part of Y 4d lies far down, among the s bands, which pull its lower mark down to −11.7 eV, and can pull its centre too, which comes out at −3.24 eV, so neither is given as a value.", "Part of P 3p lies far down, among the s bands, which pull its lower mark down to −12.9 eV, and can pull its centre too, which comes out at −7.11 eV, so neither is given as a value.", "The remaining notes are on the crystal's structure and ground state.", "Another structure of this formula, one from OQMD in space group P-1 too but with its atoms arranged differently, lies 13 meV per atom below the crystal."]}, "run_times": {"this_property": ["Our DFT code, r²SCAN+rVV10 single point with density of states (12 atoms, 4×4×4 k-mesh, 648-point k-mesh for the density of states): 42 s on 16 vCPUs (AMD EPYC)."]}}